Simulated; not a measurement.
{"formula": "TbAl", "space_group": "Pbcm", "property": "Bader charges", "method": {"name": "r²SCAN, with Bader's analysis of the density", "program": "our DFT code", "known_error": "In our tests on ten compounds of lanthanides with 4f in the core, our DFT code's charge on the lanthanide was 0.03 to 0.08 e higher than VASP's, and no other element's differed by more."}, "notes": ["Sites are numbered by element in the order of the structure's list, and are given only where an element's atoms differ by 0.05 e or more.", "A Bader charge is not an oxidation state: in a salt it's usually smaller, and in an alloy it also counts how the atoms share the space.", "Our own script averages the atoms' charges, and gives any maximum of the density on a bond between two like atoms of a non-metal or metalloid to those atoms.", "Electrons between the atoms, as in an electride, count as an atom's unless the density has a maximum there.", "The remaining notes are on the crystal's structure and ground state.", "Tb is calculated as trivalent, with its 4f electrons held in the core, so their moment and levels are left out. Its PAW file is pslibrary's, regenerated with an added f projector that was set by agreement with VASP."], "caution": "The crystal's structure or ground state is in some doubt; see the notes after the results.", "structure": {"cell": {"a": 5.833, "b": 11.441, "c": 5.619}, "sites": [["Tb", "4d", 0.0955, 0.1665, 0.25], ["Tb", "4d", 0.3354, 0.4857, 0.25], ["Al", "4c", 0.5665, 0.25, 0], ["Al", "4d", 0.165, 0.9003, 0.25]], "relaxed_in": "r²SCAN", "starting_structure": "a calculated one from the Materials Project"}, "values": {"mean_charges_e": {"Tb": 1.16, "Al": -1.16}, "charges_of_unlike_sites_e": {"Al1": -0.9, "Al2": -1.41}, "mean_basin_volumes_Å3": {"Tb": 20.4, "Al": 26.5}}, "ground_state": {"method": "r²SCAN", "program": "our DFT code", "energy_above_hull_meV_per_atom": 0, "magnetic_order_without_4f_moments": "none"}, "notes_on_the_results": {"notes": ["The remaining notes are on the crystal's structure and ground state.", "Learned potentials relaxed some other structures of this formula and put them higher, and DFT didn't calculate them, so one may still be lower."]}, "run_times": {"this_property": ["Our DFT code, r²SCAN single point with Bader charges (16 atoms, 216 k-points): 19 s on 16 vCPUs (AMD EPYC)."]}}